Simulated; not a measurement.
{"formula": "BaMoO4", "space_group": "I4_1/a", "property": "how the gap and the moments change with volume and pressure", "method": {"name": "a calculation under pressure, starting from the crystal as relaxed in PBE+U (U = 4.38 eV on Mo)", "program": "our DFT code", "run_in": "PBE+U", "as_run": ["Our DFT code calculated the response to pressure, in PBE+U."], "in_general": "The crystal is held at 2% less and more volume, or 1% if its gap is narrow, with its shape and atoms relaxed, in the ground state's own method and magnetic order. The gap is that method's own, and not a hybrid's. No slope counts where the two sides differ widely, as when another band edge or spin state takes over. Our DFT code or VASP gives each cell's forces, stress, moments and levels. Our DFT code relaxes the atoms, and our own scripts do so for VASP, whose stress they correct for its cutoff. They also choose the cells and take differences."}, "structure": {"origin_choice": 2, "cell": {"a": 5.666, "c": 12.909}, "sites": [["Ba", "4a", 0, 0.25, 0.125], ["Mo", "4b", 0, 0.25, 0.625], ["O", "16f", 0.1191, 0.017, 0.7018]], "relaxed_in": "PBE+U (U = 4.38 eV on Mo)", "starting_structure": "a measured one from the Crystallography Open Database"}, "values": {"gap's_slope_with_the_logarithm_of_the_volume_in_eV": -0.13, "gap's_slope_with_pressure_in_meV_per_GPa": 2.4, "least_direct_gap's_slope_with_the_logarithm_of_the_volume_in_eV": -0.13, "growth_of_the_moments_for_1%_more_volume_in_%": null, "bulk_modulus_under_hydrostatic_pressure_in_GPa": 55}, "notes_on_the_results": {"notes": ["Our DFT code calculated the response to pressure, in PBE+U.", "Under pressure: with 2% less and more volume (steps of 0.02 in ln V), and the shape and atoms relaxed, the pressure changes by +1.16 and −1.04 GPa, which is a bulk modulus of 55.1 GPa. Each 1% of volume changes a by 0.29% and c by 0.43%.", "The PBE+U gap changes by +3 meV when squeezed and by −2 meV when stretched, so dE/d ln V is −0.13 eV and dE/dP is 2.4 meV per GPa.", "The gap stays direct, so the least direct gap has the same slope."]}, "run_times": {"this_calculation": ["Our DFT code, PBE+U relaxation in a fixed cell, 5 runs (12 atoms, 200 k-points): from 4 s (1 step) to 17 s (3 steps) on 16 vCPUs, summing to 53 s.", "Our DFT code, PBE+U single point with band energies, 3 runs (12 atoms, 200 k-points): from 10 s (bands at 44 k-points) to 10 s (bands at 37 k-points) on 4 vCPUs (Intel Xeon), summing to 30 s.", "Together these used 16 vCPU-minutes."]}}